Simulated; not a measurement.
{"formula": "BaCaAg", "space_group": "Pmm2", "property": "plasma frequency and Fermi velocity", "method": {"name": "r²SCAN", "program": "The DFT code and BoltzTraP2 26.3.1", "known_error": "In our tests on 28 metals, its plasma frequencies missed the measured ones by 13% in the median and were mostly too high, most of all in the magnets Fe and FeSn, at 1.7 and 2.6 times the measured."}, "notes": ["BoltzTraP2 interpolated the bands from 984 irreducible k-points. The sums over the Fermi surface are at 300 K, without spin–orbit coupling. The plasma frequency is Drude's, unscreened. All electrons are taken to have one mean free path λ, which isn't calculated. Correlations that make electrons heavier are left out.", "These are the figures of the magnetic order that is given, and can change much with that order.", "The remaining notes are on the crystal's structure and ground state.", "r²SCAN can give a metal moments that are too large, or that the real one lacks, and can choose the wrong order."], "caution": "The crystal's structure or ground state is in some doubt; see the notes after the results.", "values": {"plasma_frequency_eV": 2.5, "rms_fermi_velocity_1e5_m_per_s": 3.67, "resistivity_times_mean_free_path_1e-16_ohm_m2": 31.4, "lowest_plasma_frequency_eV": 2.33, "highest_plasma_frequency_eV": 2.67, "resistivity_times_mean_free_path_along_best_axis_1e-16_ohm_m2": 28.6, "resistivity_times_mean_free_path_along_worst_axis_1e-16_ohm_m2": 34.5, "spin_polarisation_of_current_percent": 1}, "structure": {"cell": {"a": 4.311, "b": 7.252, "c": 7.843}, "sites": [["Ba", "1a", 0, 0, 0], ["Ba", "1d", 0.5, 0.5, 0.3378], ["Ca", "1a", 0, 0, 0.5026], ["Ca", "1b", 0, 0.5, 0.802], ["Ag", "2h", 0.5, 0.2027, 0.7125]], "relaxed_in": "r²SCAN", "starting_structure": "a calculated one from the Alexandria database"}, "ground_state": {"method": "r²SCAN", "program": "dft", "energy_above_hull_meV_per_atom": 64, "magnetic_order": "ferromagnetic", "kind_of_order_is_decided_in_this_method": false}, "notes_on_the_results": {"notes": ["The plasma frequency is 2.67 eV along b, 2.48 along c and 2.33 along a, with a root mean square of 2.50.", "The resistivity times λ is 28.6 × 10⁻¹⁶ Ω m² along b, 31.5 along c and 34.5 along a, with a harmonic mean of 31.4.", "The mean plasma frequency is 1.78 eV for the majority spin and 1.75 eV for the minority spin, which add in squares. In these sums the two spins have 0.37 and 0.35 states per eV and atom, with root-mean-square velocities of 3.63 and 3.70 × 10⁵ m/s. With one relaxation time, the current's spin polarisation is 1%, in favour of the majority spin.", "The remaining notes are on the crystal's structure and ground state.", "Another structure of this formula, one from Alexandria in space group P2_1/c, lies 31 meV per atom below the crystal.", "The magnetic order is undecided, since no order with opposed spins was tried."]}, "run_times": {"this_property": ["r²SCAN single point with band energies, 7 runs (6 atoms, 360 k-points, spin-polarised): from 85 s (bands at 360 k-points) to 2.9 min (bands at 320 k-points) on 16 vCPUs (Intel Xeon), summing to 14 min.", "BoltzTraP2, band interpolation and Boltzmann transport, 4 runs (6 atoms, 10 bands): from 4 s (69 irreducible k-points) to 7 s (984 irreducible k-points) on 4 vCPUs (Intel Xeon), summing to 20 s.", "Together these used 3.7 vCPU-hours."]}}